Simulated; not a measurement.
{"molecule": "TaCl4(OMe)", "what": "How tetrachloro(methoxo)tantalum ionises, takes up an electron and breaks into ions, in the gas", "formula": "CH3Cl4OTa", "ligands": {"OMe": "methoxo"}, "about": "Each species is calculated as one molecule in vacuum, in its lowest form found. Molecules are chosen to fill series, and some have never been made.", "series": ["The ions of TaCl4X, in the gas", "The ions of TaClₙ(OMe), in the gas", "The ions of TaCl₅₋ₙ(OMe)ₙ, in the gas", "Ions by the loss of Cl from TaCl4X, in the gas", "Ions by the loss of Cl from TaClₙ(OMe), in the gas", "Ions by the loss of X from TaCl4X, in the gas", "Ions by the loss of OMe from TaClₙ(OMe), in the gas"], "method": {"program": "PySCF 2.15.1, with density fitting. Our own code converges most of its orbitals, by direct minimisation, moves the atoms, and does some of its sums in a faster order.", "structures": "Relaxed in ωB97X-D3(BJ) and def2-TZVP (def2-SVP on C and H past 12 atoms), with core potentials beyond Kr, and with diffuse s and p functions for an anion. Differences of its forces gave the harmonic vibrations. Hirshfeld's charges and spins rest on spherical, spin-restricted Hartree–Fock atoms in their ground configurations, with fractional fillings.", "search": "A neutral's shapes, conformers and spins were searched with the learned potential OrbMol-v2, and then with DFT. Each ion was relaxed in its likely spins, first in def2-SVP, from the neutral's structure, from forms that the potential proposed and, with up to 8 atoms, from stretched and bent ones. It's the lowest form that any start reached, even if its bonds changed. Other isomers weren't searched for, and may lie lower.", "energies": "Differences of single points on those structures, with all electrons and scalar relativity (X2C), in x2c-TZVPPall with diffuse s, p and d functions (on H, x2c-TZVPall with a diffuse s). Each electronic state is the lowest found in ωB97X-D3(BJ), and the other methods start from it. Open shells are unrestricted, and so is a singlet where that was found to lower it. The main method is ωB97M-V, whose VV10 term is added after convergence, and B2GP-PLYP is a double hybrid. Each species has the spin that is lowest in ωB97M-V, unless all three other functionals put another lower. PBE0, and r²SCAN more so, tend to spread a hole or an extra electron too widely, which makes such ions too stable. An anion counts only if it holds its electron, in ωB97M-V and at its own structure, since the energy of one that doesn't depends on the basis.", "CCSD(T)": "On BHandHLYP's determinant of the same state, in x2c-QZVPPall with diffuse s to f functions (on H, x2c-TZVPPall with diffuse s and p). The empty orbitals are cut to the natural ones with fillings over about 10⁻⁴, and MP2 adds the rest. The valence is correlated, with the outer core of groups 1 to 12 and the filled d shell of groups 13 and 14. It isn't extrapolated to a complete basis.", "shared_terms": "Every method's value includes the same spin–orbit shift, from two-component X2C with Boettger's screening, in a split-valence basis, with 30% exact and 70% non-collinear Slater exchange, whose spin part is scaled where a transition metal's spin would otherwise change. In tests that scaling itself lowered a state by up to 0.14 eV (2% of an ionisation energy), and which states had it isn't recorded. The shift can also miss much of a degenerate level's lowering, which matters most in small radicals of heavy metals. Adiabatic values and thresholds are for 0 K, with the same unscaled zero-point energies. Vertical ones have none. An affinity is positive where the anion lies below the neutral.", "neutrals_whose_search_was_refined_in_PBE0-D3(BJ)_in_dft": ["TaCl4(OMe)", "TaCl3(OMe)", "TaCl4", "OCH3"]}, "checks_against_measurements": ["On 24 measured vertical ionisation energies of transition metals' compounds (d⁰ and d¹⁰ halides and oxides, metallocenes and two carbonyls), ωB97M-V is off by a mean of 0.22 eV (2.3%), which passes the limit of 5% that was set beforehand, as do its trends. It had no case like this one, so this counts as unchecked.", "On 23 measured adiabatic ionisation energies of transition metals' compounds (small oxides, carbonyls, Cp compounds and three monofluorides), ωB97M-V is off by a mean of 0.22 eV (2.9%), which passes the limit of 5% that was set beforehand, as do its trends. It had no case like this one, so this counts as unchecked.", "On 36 measured adiabatic electron affinities of transition metals' compounds (mostly oxides and carbonyls, with only two halides), ωB97M-V is off by a mean of 0.20 eV (9.8%), which passes the limit of 12% that was set beforehand, as do its trends. It had no case like this one, so this counts as unchecked.", "On 14 measured vertical detachment energies (two thirds of them of metal halides' closed-shell anions), ωB97M-V is off by a mean of 0.13 eV (2.7%), but that is too few to judge. It gave no value for 1 more. Its mean signed error is -2.0%, and its largest is 0.22 eV. Its differences between related molecules are 17% off, and 5 of the 5 that are clearly not zero have the right sign. The other methods' mean errors are PBE0-D3(BJ) 11.1% on 14, r²SCAN-D4 15.0% on 14, B2GP-PLYP-D3(BJ) 5.4% on 14, CCSD(T) 1.2% on 14.", "On 16 measured thresholds of dissociative ionisation (of halomethanes, three hydrides and three carbonyls), ωB97M-V is off by a mean of 0.25 eV (2.1%), which passes the limit of 3% that was set beforehand, as do its trends. It had no case like this one, so this counts as unchecked.", "Vertical affinities and the other thresholds have no check of their own."], "check_of_the_search": "120 of these molecules, of up to 25 atoms, were drawn at random and calculated again from other starts, with twice the search. Of 63 main-group ones, 59 kept their ionisation energies and adiabatic affinity within 0.05 eV (about 0.5% of an ionisation energy), and in 1 a value changed by over 0.2 eV or only one search found the ion. Of 57 with a transition metal, 54 kept their ionisation energies and adiabatic affinity within 0.05 eV (about 0.5% of an ionisation energy), and in none a value changed by over 0.2 eV or only one search found the ion.", "check_in_a_second_code": "Psi4 1.11 repeated ωB97M-V's single points for 56 small molecules drawn at random, from its own first guess and with no search for the electronic state. Of 99 adiabatic ionisation energies and affinities, 88 agree within 0.02 eV (about 0.2% of an ionisation energy, or 1% of an affinity), and 9 differ by over 0.1 eV. In 8 of those Psi4's total energies are the higher, as they would be if it stopped in a higher state. The median difference is 0.3 meV. ", "doubts": ["Some of these results are doubtful; see the notes after them."], "ionisation": {"vertical_ionisation_energy": {"eV": {"ωB97M-V": 10.81, "PBE0-D3(BJ)": 10.48, "r²SCAN-D4": 10.18, "B2GP-PLYP-D3(BJ)": 10.71, "CCSD(T)": 10.8}, "agreement": "They agree on its sign, and span 0.63 eV (6% of ωB97M-V's).", "of_which_eV": {"spin–orbit": -0.01}}, "adiabatic_ionisation_energy": {"eV": {"ωB97M-V": 9.79, "PBE0-D3(BJ)": 9.63, "r²SCAN-D4": 9.6, "B2GP-PLYP-D3(BJ)": 9.74, "CCSD(T)": 9.85}, "agreement": "They agree on its sign, and span 0.25 eV (3% of ωB97M-V's).", "of_which_eV": {"zero-point": -0.01, "spin–orbit": -0.02}}, "the_ion's_relaxation_from_the_neutral's_structure_in_ωB97M-V_eV": -1.01, "the_orbital_that_is_emptied_in_ωB97M-V": {"percent_on": {"Cl 3p": 99}, "rms_radius_Å": 2.0, "without_that_electron_it_is_a": "doublet"}}, "attachment": {"vertical_electron_affinity": {"eV": {"ωB97M-V": 1.43, "PBE0-D3(BJ)": 1.27, "r²SCAN-D4": 1.11, "B2GP-PLYP-D3(BJ)": 1.14, "CCSD(T)": 1.23}, "agreement": "They agree on its sign, and span 0.32 eV (22% of ωB97M-V's).", "of_which_eV": {"spin–orbit": 0.13}}, "adiabatic_electron_affinity": {"eV": {"ωB97M-V": 2.27, "PBE0-D3(BJ)": 2.03, "r²SCAN-D4": 1.88, "B2GP-PLYP-D3(BJ)": 1.98, "CCSD(T)": 2.11}, "agreement": "They agree on its sign, and span 0.39 eV (17% of ωB97M-V's).", "of_which_eV": {"zero-point": 0.04, "spin–orbit": 0.04}}, "anion's_vertical_detachment_energy": {"eV": {"ωB97M-V": 2.58, "PBE0-D3(BJ)": 2.35, "r²SCAN-D4": 2.16, "B2GP-PLYP-D3(BJ)": 2.27, "CCSD(T)": 2.38}, "agreement": "They agree on its sign, and span 0.42 eV (16% of ωB97M-V's).", "of_which_eV": {"spin–orbit": 0.05}}, "the_ion's_relaxation_from_the_neutral's_structure_in_ωB97M-V_eV": -0.9, "the_extra_electron's_orbital_in_the_relaxed_anion_in_ωB97M-V": {"percent_on": {"Ta 5d": 68, "Cl 3p": 24, "beyond the free atoms' filled and partly filled shells": 8}, "rms_radius_Å": 1.7, "without_that_electron_it_is_a": "singlet"}}, "breaking": {"a_threshold_is": "The least energy that an electron has to bring, for two parts at rest in their lowest forms. An ion can appear later than that, since no barrier or rate of breaking is calculated, and attachment happens only at the molecule's resonances, which aren't calculated either. A negative threshold means that the step gives out energy. To break a bond into neutrals or an ion pair, an electron usually has to excite the molecule first, which can take several eV more than the energy given. Only the breaks that are listed were calculated, and another, such as one within a ligand or the loss of H2 or HX, may need less.", "breaks": [{"parts": [{"species": "TaCl3(OMe)", "name": "trichloro(methoxo)tantalum", "spins": {"TaCl3(OMe)": "doublet", "TaCl3(OMe)⁺": "singlet", "TaCl3(OMe)⁻": "singlet"}, "in_ωB97M-V_eV": {"adiabatic ionisation energy": 6.5, "adiabatic electron affinity": 1.64}}, {"species": "Cl", "name": "chlorine atom", "spins": {"Cl": "doublet", "Cl⁺": "triplet", "Cl⁻": "singlet"}, "in_ωB97M-V_eV": {"adiabatic ionisation energy": 12.99, "adiabatic electron affinity": 3.59}}], "thresholds": [{"bond dissociation energy at 0 K": "TaCl4(OMe) → TaCl3(OMe) + Cl", "eV": {"ωB97M-V": 3.82, "PBE0-D3(BJ)": 3.91, "r²SCAN-D4": 4.03, "B2GP-PLYP-D3(BJ)": 4.02, "CCSD(T)": 3.92}, "agreement": "They agree on its sign, and span 0.21 eV (5% of ωB97M-V's).", "of_which_eV": {"zero-point": -0.06, "spin–orbit": -0.07}}, {"dissociative ionisation": "e⁻ + TaCl4(OMe) → TaCl3(OMe)⁺ + Cl + 2 e⁻", "eV": {"ωB97M-V": 10.32, "PBE0-D3(BJ)": 10.3, "r²SCAN-D4": 10.35, "B2GP-PLYP-D3(BJ)": 10.29, "CCSD(T)": 10.3}, "agreement": "They agree on its sign, and span 0.06 eV (1% of ωB97M-V's).", "of_which_eV": {"zero-point": -0.04, "spin–orbit": -0.06}, "dissociation_energy_of_TaCl4(OMe)⁺_into_these_in_ωB97M-V_eV": 0.53}, {"dissociative ionisation": "e⁻ + TaCl4(OMe) → TaCl3(OMe) + Cl⁺ + 2 e⁻", "eV": {"ωB97M-V": 16.8, "PBE0-D3(BJ)": 16.88, "r²SCAN-D4": 17.06, "B2GP-PLYP-D3(BJ)": 16.9, "CCSD(T)": 16.82}, "agreement": "They agree on its sign, and span 0.26 eV (2% of ωB97M-V's).", "of_which_eV": {"zero-point": -0.06, "spin–orbit": -0.04}, "dissociation_energy_of_TaCl4(OMe)⁺_into_these_in_ωB97M-V_eV": 7.02}, {"dissociative attachment": "e⁻ + TaCl4(OMe) → TaCl3(OMe)⁻ + Cl", "eV": {"ωB97M-V": 2.18, "PBE0-D3(BJ)": 2.49, "r²SCAN-D4": 2.61, "B2GP-PLYP-D3(BJ)": 2.53, "CCSD(T)": 2.21}, "agreement": "They agree on its sign, and span 0.43 eV (20% of ωB97M-V's).", "of_which_eV": {"zero-point": -0.08, "spin–orbit": -0.11}, "dissociation_energy_of_TaCl4(OMe)⁻_into_these_in_ωB97M-V_eV": 4.45}, {"dissociative attachment": "e⁻ + TaCl4(OMe) → TaCl3(OMe) + Cl⁻", "eV": {"ωB97M-V": 0.23, "PBE0-D3(BJ)": 0.39, "r²SCAN-D4": 0.46, "B2GP-PLYP-D3(BJ)": 0.51, "CCSD(T)": 0.39}, "agreement": "They agree on its sign, and span 0.28 eV (122% of ωB97M-V's).", "of_which_eV": {"zero-point": -0.06, "spin–orbit": -0.03}, "dissociation_energy_of_TaCl4(OMe)⁻_into_these_in_ωB97M-V_eV": 2.51}, {"ion pair": "e⁻ + TaCl4(OMe) → TaCl3(OMe)⁺ + Cl⁻ + e⁻", "eV": {"ωB97M-V": 6.73, "PBE0-D3(BJ)": 6.78, "r²SCAN-D4": 6.78, "B2GP-PLYP-D3(BJ)": 6.78, "CCSD(T)": 6.78}, "agreement": "They agree on its sign, and span 0.05 eV (1% of ωB97M-V's).", "of_which_eV": {"zero-point": -0.04, "spin–orbit": -0.02}}]}, {"parts": [{"species": "TaCl4", "name": "tantalum tetrachloride", "spins": {"TaCl4": "doublet", "TaCl4⁺": "singlet", "TaCl4⁻": "triplet"}, "in_ωB97M-V_eV": {"adiabatic ionisation energy": 7.26, "adiabatic electron affinity": 1.92}}, {"species": "OCH3", "name": "methoxy radical", "spins": {"OCH3": "doublet", "OCH3⁺": "singlet", "OCH3⁻": "singlet"}, "in_ωB97M-V_eV": {"adiabatic ionisation energy, to OCH3⁺ (rearranged)": 7.17, "adiabatic electron affinity": 1.46}, "notes": ["OCH3⁺ has 1 stretched or broken C–H bond (1.89 Å) and 1 new O–H contact at a bonding distance (0.98 Å).", "In the search's def2-SVP, the lowest form with the neutral's bonds is a triplet 3.5 eV higher, which may not be a minimum."]}], "thresholds": [{"bond dissociation energy at 0 K": "TaCl4(OMe) → TaCl4 + OCH3", "eV": {"ωB97M-V": 3.94, "PBE0-D3(BJ)": 3.92, "r²SCAN-D4": 4.02, "B2GP-PLYP-D3(BJ)": 4.25, "CCSD(T)": 4.18}, "agreement": "They agree on its sign, and span 0.33 eV (8% of ωB97M-V's).", "of_which_eV": {"zero-point": -0.17, "spin–orbit": 0.0}}, {"dissociative ionisation": "e⁻ + TaCl4(OMe) → TaCl4⁺ + OCH3 + 2 e⁻", "eV": {"ωB97M-V": 11.2, "PBE0-D3(BJ)": 11.05, "r²SCAN-D4": 11.04, "B2GP-PLYP-D3(BJ)": 11.28, "CCSD(T)": 11.31}, "agreement": "They agree on its sign, and span 0.27 eV (2% of ωB97M-V's).", "of_which_eV": {"zero-point": -0.15, "spin–orbit": 0.02}, "dissociation_energy_of_TaCl4(OMe)⁺_into_these_in_ωB97M-V_eV": 1.41}, {"dissociative ionisation": "e⁻ + TaCl4(OMe) → TaCl4 + OCH3⁺ (rearranged) + 2 e⁻", "eV": {"ωB97M-V": 11.11, "PBE0-D3(BJ)": 11.29, "r²SCAN-D4": 11.46, "B2GP-PLYP-D3(BJ)": 11.43, "CCSD(T)": 11.32}, "agreement": "They agree on its sign, and span 0.35 eV (3% of ωB97M-V's).", "of_which_eV": {"zero-point": -0.06, "spin–orbit": 0.0}, "dissociation_energy_of_TaCl4(OMe)⁺_into_these_in_ωB97M-V_eV": 1.33}, {"dissociative attachment": "e⁻ + TaCl4(OMe) → TaCl4⁻ + OCH3", "eV": {"ωB97M-V": 2.02, "PBE0-D3(BJ)": 2.13, "r²SCAN-D4": 2.32, "B2GP-PLYP-D3(BJ)": 2.51, "CCSD(T)": 2.35}, "agreement": "They agree on its sign, and span 0.49 eV (24% of ωB97M-V's).", "of_which_eV": {"zero-point": -0.2, "spin–orbit": -0.02}, "dissociation_energy_of_TaCl4(OMe)⁻_into_these_in_ωB97M-V_eV": 4.29}, {"dissociative attachment": "e⁻ + TaCl4(OMe) → TaCl4 + OCH3⁻", "eV": {"ωB97M-V": 2.48, "PBE0-D3(BJ)": 2.55, "r²SCAN-D4": 2.63, "B2GP-PLYP-D3(BJ)": 2.75, "CCSD(T)": 2.63}, "agreement": "They agree on its sign, and span 0.27 eV (11% of ωB97M-V's).", "of_which_eV": {"zero-point": -0.2, "spin–orbit": 0.0}, "dissociation_energy_of_TaCl4(OMe)⁻_into_these_in_ωB97M-V_eV": 4.75}, {"ion pair": "e⁻ + TaCl4(OMe) → TaCl4⁻ + OCH3⁺ (rearranged) + e⁻", "eV": {"ωB97M-V": 9.19, "PBE0-D3(BJ)": 9.49, "r²SCAN-D4": 9.76, "B2GP-PLYP-D3(BJ)": 9.68, "CCSD(T)": 9.5}, "agreement": "They agree on its sign, and span 0.57 eV (6% of ωB97M-V's).", "of_which_eV": {"zero-point": -0.09, "spin–orbit": -0.02}}]}], "notes": ["In ωB97M-V the lowest dissociative ionisation here is e⁻ + TaCl4(OMe) → TaCl3(OMe)⁺ + Cl + 2 e⁻, at 10.32 eV. It's the lowest in the other methods too.", "In ωB97M-V the lowest dissociative attachment here is e⁻ + TaCl4(OMe) → TaCl3(OMe) + Cl⁻, at 0.23 eV. It's the lowest in the other methods too."]}, "structures": [{"species": "TaCl4(OMe)", "spin": "singlet", "in_ωB97X-D3(BJ)": {"parts": [{"part": "Ta", "count": 1, "Hirshfeld_charge_e": 0.66}, {"part": "Cl", "count": 1, "distances_Å": {"Ta–Cl": 2.31}, "Hirshfeld_charge_e": -0.15}, {"part": "Cl", "count": 2, "distances_Å": {"Ta–Cl": 2.281}, "Hirshfeld_charge_e": -0.12}, {"part": "Cl", "count": 1, "distances_Å": {"Ta–Cl": 2.335}, "Hirshfeld_charge_e": -0.2}, {"part": "OMe", "count": 1, "distances_Å": {"Ta–O": 1.844}, "Hirshfeld_charge_e": -0.06}], "angles_degrees": {"Cl–Ta–Cl": [87, 91, 117, 122], "Cl–Ta–O": [86, 93, 173]}, "zero_point_energy_eV": 1.303, "atoms_Å": "Ta 0.000 0.000 0.000; Cl -1.032 1.566 -1.347; Cl -1.201 -1.397 1.346; Cl 0.045 1.639 1.662; Cl 2.271 -0.197 0.076; C -0.473 -1.545 -2.748; O -0.140 -1.134 -1.447; H -0.952 -0.710 -3.268; H -1.159 -2.393 -2.693; H 0.438 -1.839 -3.273"}}, {"species": "TaCl4(OMe)⁺", "spin": "doublet", "⟨S²⟩_in_ωB97M-V": 0.76, "starts_relaxed": {"by the learned potential": 23, "by DFT": 3}, "in_ωB97X-D3(BJ)": {"parts": [{"part": "Ta", "count": 1, "Hirshfeld_charge_e": 0.75, "Hirshfeld_spin": 0.01}, {"part": "Cl", "count": 2, "distances_Å": {"Ta–Cl": 2.239}, "Hirshfeld_charge_e": -0.02, "Hirshfeld_spin": 0.0}, {"part": "Cl", "count": 2, "distances_Å": {"Ta–Cl": 2.421}, "Hirshfeld_charge_e": 0.09, "Hirshfeld_spin": 0.5}, {"part": "OMe", "count": 1, "distances_Å": {"Ta–O": 1.776}, "Hirshfeld_charge_e": 0.12, "Hirshfeld_spin": 0.0}], "angles_degrees": {"Cl–Ta–Cl": [63, 90, 100, 142, 143], "Cl–Ta–O": [105, 106]}, "zero_point_energy_eV": 1.296, "atoms_Å": "Ta 0.000 0.000 0.000; Cl 0.401 1.999 -0.927; Cl 0.992 -1.679 1.434; Cl -1.367 0.595 1.673; Cl 2.270 -0.680 -0.508; C -1.956 -1.434 -2.106; O -1.013 -0.882 -1.162; H -2.045 -0.728 -2.930; H -2.904 -1.561 -1.585; H -1.556 -2.388 -2.441"}}, {"species": "TaCl4(OMe)⁻", "spin": "doublet", "⟨S²⟩_in_ωB97M-V": 0.75, "starts_relaxed": {"by the learned potential": 23, "by DFT": 2}, "in_ωB97X-D3(BJ)": {"parts": [{"part": "Ta", "count": 1, "Hirshfeld_charge_e": 0.47, "Hirshfeld_spin": 0.79}, {"part": "Cl", "count": 1, "distances_Å": {"Ta–Cl": 2.436}, "Hirshfeld_charge_e": -0.34, "Hirshfeld_spin": 0.06}, {"part": "Cl", "count": 1, "distances_Å": {"Ta–Cl": 2.422}, "Hirshfeld_charge_e": -0.36, "Hirshfeld_spin": 0.06}, {"part": "Cl", "count": 2, "distances_Å": {"Ta–Cl": 2.36}, "Hirshfeld_charge_e": -0.29, "Hirshfeld_spin": 0.05}, {"part": "OMe", "count": 1, "distances_Å": {"Ta–O": 1.869}, "Hirshfeld_charge_e": -0.19, "Hirshfeld_spin": 0.0}], "angles_degrees": {"Cl–Ta–Cl": [89, 90, 118, 179], "Cl–Ta–O": [88, 92, 121]}, "zero_point_energy_eV": 1.265, "atoms_Å": "Ta 0.000 0.000 0.000; Cl 0.121 1.851 -1.580; Cl -0.115 -1.813 1.601; Cl -1.787 1.084 1.096; Cl 2.195 0.493 0.712; C -0.478 -1.220 -2.831; O -0.308 -1.147 -1.443; H -0.364 -0.226 -3.274; H -1.476 -1.608 -3.057; H 0.269 -1.898 -3.255"}}], "notes_on_the_results": {"doubts": ["In ωB97M-V, TaCl3(OMe)⁻ is a mixture of spins (⟨S²⟩ is 0.17, against 0.00 for a pure singlet), and no energy is corrected for that.", "The singlet of TaCl4⁻ lies too close to its triplet to be sure of its spin."]}, "run_times": ["ωB97X-D3(BJ) relaxations of a neutral species, with its vibrations, and its single points in four functionals and with spin–orbit coupling, and its ions at that structure, its Hartree–Fock orbitals and its dipole in small fields, in PySCF, 3 runs (5 to 10 atoms): 790 to 1,956 s each on 8 vCPUs (AMD EPYC).", "CCSD(T) in a quadruple-zeta basis, in PySCF, 12 runs (9 to 10 atoms): 462 to 12,682 s each on 32 vCPUs (AMD EPYC, Intel Xeon).", "search over the ions' shapes, conformers and spins, with the learned potential OrbMol-v2, 4 runs (5 to 10 atoms): 27 to 45 s each on 4 vCPUs (AMD EPYC).", "ωB97X-D3(BJ) relaxations of a cation, with its vibrations, and its single points in four functionals and with spin–orbit coupling, in PySCF, 3 runs (5 to 10 atoms): 286 to 2,354 s each on 8 vCPUs (AMD EPYC).", "ωB97X-D3(BJ) relaxations of an anion, with its vibrations, and its single points in four functionals and with spin–orbit coupling, in PySCF, 3 runs (5 to 10 atoms): 1,325 to 2,523 s each on 8 vCPUs (AMD EPYC).", "ωB97X-D3(BJ) relaxations of a neutral species, with its vibrations, and its single points in four functionals and with spin–orbit coupling, and its ions at that structure, its Hartree–Fock orbitals and its dipole in small fields, in PySCF, 2 runs (1 to 5 atoms): 20 to 64 s each on 4 vCPUs (AMD EPYC).", "CCSD(T) in a quadruple-zeta basis, in PySCF, 6 runs (1 to 5 atoms): 6 to 30 s each on 4 vCPUs (AMD EPYC).", "ωB97X-D3(BJ) relaxations of a cation, with its vibrations, and its single points in four functionals and with spin–orbit coupling, in PySCF, 2 runs (1 to 5 atoms): 14 to 71 s each on 4 vCPUs (AMD EPYC).", "ωB97X-D3(BJ) relaxations of an anion, with its vibrations, and its single points in four functionals and with spin–orbit coupling, in PySCF, 2 runs (1 to 5 atoms): 13 to 70 s each on 4 vCPUs (AMD EPYC).", "CCSD(T) in a quadruple-zeta basis, in PySCF, 6 runs (5 atoms): 331 to 4,240 s each on 16 vCPUs (AMD EPYC, Intel Xeon)."]}